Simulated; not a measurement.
{"formula": "C10H12ClNO", "space_group": "P-1", "property": "relaxed structure and formation energy", "method": {"name": "r²SCAN+rVV10", "program": "dft", "known_error": "On molecular and organic crystals with hydrogen in our tests, none with a Hubbard U, it put 14 formation energies 0.1 eV per atom below their measured enthalpies, and made volumes 5% too small, on average. Its competing phases and elements may have used any of our builds. Put on one zero, their energies agreed within 0.13 meV per atom in nine of ten, but about one magnetic run in fifty ended in another state."}, "notes": ["The hull is built from a list of measured and predicted phases of these elements, in the same method. Most of those were relaxed by a learned potential and then loosely by DFT, which in a few left the potential's cell as it was.", "The formation energy leaves out zero-point energy, which matters with so much hydrogen, and in our tests those of compounds rich in N–H bonds lay 0.06 to 0.19 eV per atom below their measured enthalpies.", "The cohesive energy is relative to free atoms, and not to free molecules.", "An organic compound can lie far above the hull and still keep, since its bonds change only over high barriers.", "The groups are judged by their atoms' distances, and leave out bonds to metals.", "A label such as C1 counts that element's sites, in the structure's order.", "The formation energy is relative to graphite, H₂ molecules, O₂ molecules, N₂ molecules and Cl₂ molecules.", "Our list of phases has no other structure of this formula, so none was compared.", "In a crystal of molecules, the gap in r²SCAN+rVV10 was typically 35 to 45% narrower than by G₀W₀ in our tests."], "structure": {"cell": {"a": 4.671, "b": 9.923, "c": 10.802, "alpha": 68.63, "beta": 87.86, "gamma": 80.13}, "sites": [["C", "2i", 0.0044, 0.0883, 0.1316], ["C", "2i", 0.0367, 0.6721, 0.5336], ["C", "2i", 0.0372, 0.9061, 0.3514], ["C", "2i", 0.142, 0.9541, 0.2222], ["C", "2i", 0.1997, 1.0107, 0.6132], ["C", "2i", 0.2317, 0.5453, 0.6367], ["C", "2i", 0.2324, 0.8264, 0.8346], ["C", "2i", 0.3342, 0.8788, 0.7056], ["C", "2i", 0.3719, 0.6805, 0.9317], ["C", "2i", 0.3923, 0.8633, 0.1831], ["H", "2i", 0.0847, 0.1268, 0.031], ["H", "2i", 0.2377, 0.597, 0.9424], ["H", "2i", 0.2735, 0.0495, 0.5122], ["H", "2i", 0.3272, 0.466, 0.5921], ["H", "2i", 0.3999, 0.7579, 0.4599], ["H", "2i", 0.3653, 0.7482, 0.2184], ["H", "2i", 0.4054, 0.5817, 0.6739], ["H", "2i", 0.4103, 0.9023, 0.0753], ["H", "2i", 0.4017, 0.1331, 0.7742], ["H", "2i", 0.5843, 0.6443, 0.8981], ["H", "2i", 0.5203, 0.8149, 0.6777], ["H", "2i", 0.5984, 0.3167, -0.0304], ["O", "2i", 0.2277, 0.3237, 0.4718], ["N", "2i", 0.1789, 0.7738, 0.4488], ["Cl", "2i", 0.028, 0.4509, 0.7742]], "relaxed_in": "r²SCAN+rVV10", "before_relaxation": {"source": "a measured one from the Crystallography Open Database", "space_group": "P-1", "cell": {"a": 4.723, "b": 10.407, "c": 11.451, "alpha": 67.07, "beta": 86.84, "gamma": 78.95}, "sites": [["C", "2i", 0.0019, 0.0837, 0.1357], ["C", "2i", 0.0218, 0.6865, 0.5227], ["C", "2i", 0.0306, 0.914, 0.3481], ["C", "2i", 0.1351, 0.9545, 0.2256], ["C", "2i", 0.2015, 0.9997, 0.6226], ["C", "2i", 0.2104, 0.5592, 0.62], ["C", "2i", 0.2303, 0.8291, 0.8366], ["C", "2i", 0.3294, 0.8739, 0.7143], ["C", "2i", 0.369, 0.6891, 0.9368], ["C", "2i", 0.383, 0.8623, 0.1907], ["H", "2i", 0.0711, 0.113, 0.0536], ["H", "2i", 0.2225, 0.644, 0.9896], ["H", "2i", 0.27, 0.0276, 0.5403], ["H", "2i", 0.2927, 0.4928, 0.5812], ["H", "2i", 0.342, 0.771, 0.453], ["H", "2i", 0.3435, 0.7681, 0.2168], ["H", "2i", 0.3681, 0.5901, 0.6462], ["H", "2i", 0.4069, 0.9011, 0.1006], ["H", "2i", 0.4435, 0.141, 0.7675], ["H", "2i", 0.4713, 0.6288, 0.8968], ["H", "2i", 0.4858, 0.8178, 0.6938], ["H", "2i", 0.4987, 0.2944, 0.0121], ["O", "2i", 0.2389, 0.3054, 0.4835], ["N", "2i", 0.1642, 0.7847, 0.4451], ["Cl", "2i", 0.0208, 0.4736, 0.7519]]}}, "values": {"formation_energy_eV_per_atom": -0.195, "energy_above_hull_meV_per_atom": 180, "cohesive_energy_eV_per_atom": 4.76, "band_gap_eV": 3.61, "gap_is_direct": false, "least_direct_gap_eV": 3.83, "density_g_per_cm3": 1.43, "volume_Å3_per_atom": 9.18, "magnetic_order": "none", "covalent_groups_of_non_metals_per_formula_unit": {"C10H12ClNO": 1}, "dimensions_of_bonding": 0, "is_polar": false, "nearest_neighbours_Å": {"H–N": 1.02, "C–H": 1.08, "C–O": 1.23, "C–C": 1.38, "C–Cl": 1.78}, "neighbours": {"C1, C5 and C8": "1 H at 1.08 to 1.09 Å and 2 C at 1.38 to 1.40 Å (C–C–C 120 to 122°)", "C2": "1 O at 1.23 Å, 1 N at 1.35 Å (O–C–N 124°) and 1 C at 1.52 Å", "C3": "2 C at 1.39 and 1.40 Å and 1 N at 1.42 Å", "C4 and C7": "3 C at 1.39 to 1.50 Å", "C6": "2 H at 1.09 Å (109° apart), 1 C at 1.52 Å and 1 Cl at 1.78 Å (C–C–Cl 111°)", "C9 and C10": "3 H at 1.09 Å and 1 C at 1.50 Å", "H1, H2, H3, H4, H6, H7, H8, H9, H10, H11 and H12": "1 C at 1.08 to 1.09 Å", "H5": "1 N at 1.02 Å, facing 1 O at 1.84 Å (N–H···O 161°)", "O": "1 C at 1.23 Å", "N": "1 H at 1.02 Å and 2 C at 1.35 and 1.42 Å (C–N–C 124°)", "Cl": "1 C at 1.78 Å"}, "lowest_mixture_of_other_formulas": [{"formula": "C", "share_of_atoms": 0.34}, {"formula": "CH4", "space_group": "I-43m", "share_of_atoms": 0.3, "formation_energy_eV_per_atom": -0.258, "structure_is_from": "the Materials Project"}, {"formula": "NH4Cl", "space_group": "P-43m", "share_of_atoms": 0.24, "formation_energy_eV_per_atom": -0.706, "structure_is_from": "the Materials Project"}, {"formula": "H2O", "space_group": "R-3", "share_of_atoms": 0.12, "formation_energy_eV_per_atom": -1.067, "structure_is_from": "the Materials Project"}], "energy_above_that_mixture_meV_per_atom": 180}, "measured": ["Measured at 299 K: a = 4.723 Å, b = 10.407 Å, c = 11.451 Å, α = 67.07°, β = 86.84° and γ = 78.95° (Acta Crystallographica E, 2008; COD 2216948). The relaxed volume is 9.7% smaller. In the measured cell, the relaxed fractional coordinates put every atom but H within 0.27 Å of its measured place, and every H within 0.86 Å. A measured place of H is often rough, above all where it was found with X-rays, which hardly see H and put it too near the atom that it is bonded to."], "notes_on_the_results": {"notes": ["DFT reaches this structure both by itself and after a learned potential has taken the relaxation's first steps. No distortion of lower symmetry was looked for, except any that an order of spins or orbitals brings, so the crystal may be unstable against one.", "Its volume ends 10% smaller than in the measured structure from which it began. The calculation leaves out thermal and zero-point expansion.", "The strongest bonds, judged by their lengths, form separate C₁₀H₁₂ONCl groups, and the shortest contact between those is H–O at 1.84 Å. Between atoms other than H it is O–N at 2.83 Å.", "No moments survive from a start with parallel spins.", "The band gap is indirect, from the zone-boundary point k = (0.5, 0.5, 0.5) to the zone-boundary point k = (0, 0.5, 0.5). The least direct gap lies at the zone-boundary point k = (0, 0.5, 0.5). Here k is in the reciprocal axes of the conventional cell."]}, "run_times": {"relaxation_and_ground_state": ["The learned potential PET-MAD, first guess at the structure, which DFT may not use (50 atoms): 29 s on 4 vCPUs (Intel Xeon).", "r²SCAN+rVV10 single point, 2 runs (50 atoms, 24 k-points, spin-polarised): 14 to 15 s each on 16 vCPUs (AMD EPYC).", "r²SCAN+rVV10 relaxation, 4 runs (50 atoms): from 8 s (16 k-points, 2 steps) to 36 s (16 k-points, 15 steps) on 16 vCPUs (AMD EPYC), summing to 99 s.", "r²SCAN+rVV10 single point with band energies, 2 runs (50 atoms, 24 k-points): 12 s (bands at 23 k-points) and 15 s (bands at 69 k-points) on 16 vCPUs (AMD EPYC).", "Together these used 43 vCPU-minutes."]}}